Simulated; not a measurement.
{"fragment": "cyclo[C(CH2CH3)(SiI)CHCHCHCH]", "formula": "SiC7H9I", "face": "CoSi₂(111)", "about": "Part of a network of reactions for the thermal atomic layer deposition of CoSi2 on itself. The slab was cut from the crystal at rev-vdW-DF2's lattice (a = 5.349 Å), and is 10.7 Å thick, with its lowest 50% of atoms held and Si outermost. In rev-vdW-DF2 it had the lowest surface energy of 18 endings of 9 low-index faces that aren't polar, each in its smallest cell, at chemical potentials midway between those of the film's equilibria with its two neighbouring solids. In rev-vdW-DF2's tests of this slab with Cl, CO and an adatom, a finer k-mesh than the energies' moved an energy of adsorption by up to 0.02 eV (1.6%), a wider cell (where the site was the same) by 0.01 eV (1.2%), and more held layers by 0.09 eV (7.5%), where the percentages are of those energies' mean size.", "method": "Plane-wave PAW DFT. rev-vdW-DF2 made the structures and vibrations, from starts that learned potentials proposed, and r²SCAN+rVV10, optB88-vdW and RPBE are single points on those structures. optB88-vdW is close kin to rev-vdW-DF2, so their agreement shows little, and RPBE has no dispersion, so it binds large fragments too weakly. A star marks what is adsorbed. Each fragment is alone in its cell on a clean face, where a film that grows is crowded and rough. Energies are electronic, with no zero-point energy unless they say so. The slab is Co36Si72, with its lowest 54 atoms held, in a cell of 1.12 nm² by 30 Å, with a dipole correction. Its k-mesh is 2×2 shifted for structures and 3×3 shifted for energies, which are extrapolated from a Gaussian smearing of 0.2 eV. Each energy had a search for lower electronic states. rev-vdW-DF2's also tested for a magnet, and the other methods have spin only where it found one. Free molecules and solids were relaxed in rev-vdW-DF2 too, in cells and meshes of their own, and each method has one cutoff for them and the slab. Atoms count as bonded within 1.22 times the sum of their covalent radii plus 0.1 Å, and hollows of different stacking aren't told apart. Wavenumbers are with the slab held still, so by the reduced mass the stretch of a bond to one of its atoms is too low, by up to about half where that atom is much the lighter.", "search": "The learned potential PET-MAD relaxed 112 starts, which were made by docking it at random sites. It then tried 96 changes to the lowest. Another learned potential relaxed 144 more starts. DFT relaxed 5 of the proposed structures.", "known_errors": ["Against 9 binding energies of H, O and small molecules on Ru, Rh and Ir, derived from measurements, the mean absolute error was 0.33 eV (29% of the mean size) in rev-vdW-DF2, 0.49 (43%) in r²SCAN+rVV10, 0.33 (29%) in optB88-vdW and 0.29 (25%) in RPBE. In rev-vdW-DF2, all of them were too strong. RPBE's error is mostly that of NH₃ and two alkanes, which it binds too weakly or not at all. In rev-vdW-DF2, 7 differences between them of over 0.2 eV (0.61 on average) were 25% off, and 100% had the right sign. So rev-vdW-DF2 missed our pass mark (0.2 eV and 25%, with differences under 50% off and 85% right in sign). Trends between faces are barely tested. No measured case had a halogen, a precursor or a large ligand, or was on Mo or a compound.", "A random 75 early fragments were searched again, about three times as hard and from another seed. In rev-vdW-DF2 that found a state over 0.1 eV lower (3% of a mean formation energy) in 6 of them, by at most 0.8 eV. The larger ones among them had had about 50 to 65 starts on PET-MAD, where later ones have 112."], "first_starts_that_became_something_else_on_PET-MAD": {"cyclo[C(CH2CH3)(Si)CHCHCHCH]* + I*": 16, "[CH3][CH2][C]12[CH][CH][CH][CH]1[Si]2[I]*": 11, "cyclo[C(CH2CH3)CH(SiI)CHCHCH]*": 6, "[CH3][CH2][C]1[CH][CH][CH]2[CH]1[Si]2[I]*": 3, "others": 15}, "formation_energy_eV": {"reaction": "7 CH4(g) + SiH4(g) + HI(g) → cyclo[C(CH2CH3)(SiI)CHCHCHCH]* + 12 H2(g)", "rev-vdW-DF2": 4.98, "r²SCAN+rVV10": 5.62, "optB88-vdW": 4.99, "RPBE": 7.79, "range": "2.81 eV, 48% of their mean size (0.64 eV without RPBE)", "signs": "agree"}, "in_rev-vdW-DF2": {"bonded": "Si to 1 Co and 1 Si; C to 1 Si (×2)", "bonds_to_the_slab_Å": {"Si9–Co(s)": [2.23], "Si9–Si(s)": [2.38], "C11–Si(s)": [1.99], "C13–Si(s)": [2.0]}, "own_bonds_Å": {"C1–C5": 1.53, "C5–C8": 1.54, "C8–Si9": 1.95, "Si9–I10": 2.52, "C8–C11": 1.57, "C11–C13": 1.59, "C13–C15": 1.49, "C8–C17": 1.5, "C15–C17": 1.34}, "bader_charge_e": -0.95, "bader_charges_e": {"C1": 0.01, "C5": 0.05, "C8": -0.57, "Si9": 1.12, "I10": -0.46, "C11": -0.57, "C13": -0.53, "C15": -0.04, "C17": -0.06}, "work_function_eV": {"clean": 5.15, "with_it": 4.61}, "d_band_centre_of_the_bonded_atoms_when_clean_eV": -1.26, "largest_move_of_a_slab_atom_Å": 0.16, "poses_and_their_eV_above_it_on_the_structures_mesh": [["Si to 1 Co and 1 Si; C to 1 Si (×2)", 0.0], ["Si to 1 Co and 2 Si; C to 1 Co and 1 Si (×2)", 0.11], ["Si to 1 Co and 2 Si; C to 1 Si (×2); C to 1 Co (×2)", 0.15], ["Si to 1 Co and 2 Si; C to 1 Co; C to 1 Si", 0.23]], "structure_Å": "C1 0.00 0.00 3.25; H2 -0.94 0.08 2.67; H3 -0.19 -0.70 4.08; H4 0.75 -0.46 2.59; C5 0.46 1.36 3.78; H6 -0.29 1.75 4.49; H7 1.39 1.23 4.36; C8 0.73 2.43 2.72; Si9 -0.83 2.78 1.61; I10 -2.81 2.99 3.15; C11 1.91 2.06 1.75; H12 2.51 1.26 2.22; C13 2.84 3.36 1.70; H14 3.90 3.10 1.89; C15 2.29 4.22 2.78; H16 2.76 5.17 3.06; C17 1.16 3.74 3.31; H18 0.58 4.21 4.12; Co(s) -0.81 2.24 -0.56; Si(s) -0.78 4.62 0.10; Si(s) 1.18 1.26 0.08; Si(s) 2.96 4.47 0.04"}, "run_times": ["a search for a fragment's poses with the learned potential PET-MAD (126 atoms): 1,304 s on 16 vCPUs (AMD EPYC).", "relaxations with a learned potential, and not DFT (126 atoms): 35 s on one shared H100.", "rev-vdW-DF2 relaxation of a slab, 6 runs (108 to 126 atoms): 32 to 239 s each on 16 vCPUs (AMD EPYC, Intel Xeon).", "rev-vdW-DF2 single point on a slab, with a search for lower electronic states, 3 runs (108 to 126 atoms): 27 to 488 s each on 16 vCPUs (AMD EPYC, Intel Xeon).", "r²SCAN+rVV10 single point on a slab, with a search for lower electronic states, 2 runs (108 to 126 atoms): 159 to 482 s each on 16 vCPUs (AMD EPYC).", "optB88-vdW single point on a slab, with a search for lower electronic states, 2 runs (108 to 126 atoms): 43 to 125 s each on 16 vCPUs (AMD EPYC, Intel Xeon).", "RPBE single point on a slab, with a search for lower electronic states, 2 runs (108 to 126 atoms): 38 to 154 s each on 16 vCPUs (AMD EPYC).", "rev-vdW-DF2 force constants of an adsorbate by finite differences in the DFT code, 3 runs (126 atoms): 637 to 1,120 s each on 16 vCPUs (AMD EPYC)."]}